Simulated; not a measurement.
{"fragment": "AlH(CH3)", "formula": "AlCH4", "covered_by": "iPr-dad*, 2 in the cell, or 1.2 a nm²", "abbreviations": {"iPr-dad": "1,4-diisopropyl-1,4-diazabutadiene, C8H16N2"}, "face": "NiAl(110)", "about": "Part of a network of reactions for the thermal atomic layer deposition of NiAl on itself. The slab was cut from the crystal at rev-vdW-DF2's lattice (a = 2.881 Å), and is 6.2 Å thick, with its lowest 50% of atoms held and Al and Ni outermost. In rev-vdW-DF2 it had the lowest surface energy of 8 endings of 5 low-index faces that aren't polar, each in its smallest cell, at chemical potentials midway between those of the film's equilibria with its two neighbouring solids. In rev-vdW-DF2's tests of this slab with Cl, CO and an adatom, a finer k-mesh than the energies' moved an energy of adsorption by up to 0.02 eV (1.2%), a wider cell (where the site was the same) by 0.01 eV (1.1%), and more held layers by 0.04 eV (2.9%), where the percentages are of those energies' mean size.", "method": "Plane-wave PAW DFT in our DFT code. rev-vdW-DF2 made the structures and vibrations, from starts that learned potentials proposed, and r²SCAN+rVV10, optB88-vdW and RPBE are single points on those structures. optB88-vdW is close kin to rev-vdW-DF2, so their agreement shows little. RPBE has no dispersion, so it binds large fragments too weakly, to the slab and to each other. A star marks what is adsorbed. Energies are electronic, with no zero-point energy unless they say so. PET-MAD ran with D3 dispersion. The slab is Al56Ni56, with its lowest 56 atoms held, in a cell of 1.64 nm² by 25 Å, with a dipole correction. Its k-mesh is 2×2 shifted for structures and 3×3 for energies, which are extrapolated from a Gaussian smearing of 0.2 eV. Each energy had a search for lower electronic states. rev-vdW-DF2's also tested for a magnet, and the other methods have spin only where it found one. In a bond or a structure the slab's atoms are marked (s) and the layer's (l), and z is from the slab's highest atom under the layer alone. Atoms count as bonded within 1.22 times the sum of their covalent radii plus 0.1 Å, and hollows of different stacking aren't told apart. Wavenumbers are with the slab held still, so by the reduced mass the stretch of a bond to one of its atoms is too low, by up to about half where that atom is much the lighter. The layer is held still too, so the stretch of a heavy atom's bond to one of its light atoms can be several times too low. The layer's copies are spectators, and whatever the equation names is added to them. Every structure has that same count, which stay whole on the slab but are arranged anew, and its energy is taken against the layer alone, as its own search arranged it, which needn't be the lowest way. What is added can squeeze the spectators into the rest of a small cell, which can cost more than on a wide face at this coverage. Only a metal atom that is added, bare or in a complex, may bond to spectators, and not if one of its ligands is their like. Any other bond to one counts as another species, and so as another step. Whether such a layer would form, or last at a process's temperature, isn't tested here.", "the_layer_alone_in_rev-vdW-DF2": {"copies_by_their_bonds": {"C to 1 Ni; N to 1 Al; N to 1 Al and 1 Ni": 2}}, "known_errors": ["Against 9 binding energies of H, O and small molecules on Ru, Rh and Ir, derived from measurements, the mean absolute error was 0.33 eV (29% of the mean size) in rev-vdW-DF2, 0.49 (43%) in r²SCAN+rVV10, 0.33 (29%) in optB88-vdW and 0.29 (25%) in RPBE. In rev-vdW-DF2, all of them were too strong. RPBE's error is mostly that of NH₃ and two alkanes, which it binds too weakly or not at all. In rev-vdW-DF2, 7 differences between them of over 0.2 eV (0.61 on average) were 25% off, and 100% had the right sign. So rev-vdW-DF2 missed our pass mark (0.2 eV and 25%, with differences under 50% off and 85% right in sign). Trends between faces are barely tested. No measured case had a halogen, a precursor or a large ligand, or was on Mo or a compound.", "In all 26 whole reactions that were checked against tabulated enthalpies (of metal halides, carbonyls and RuO₄), all four methods put the way from the gaseous precursor to the film too far uphill, by a mean 1.6 to 1.9 eV a molecule (47% to 57% of the mean size). Their spread doesn't show this error, and how it's shared among the steps is unknown.", "That check is of clean faces. Among spectators only two values were checked, water's binding among O on Ru and CO's barrier to burning among O on Rh (with 0.44 of a layer, against the measured 0.5), and the mean absolute error was 0.18 eV (20% of the mean size) in rev-vdW-DF2, 0.33 (37%) in r²SCAN+rVV10, 0.18 (21%) in optB88-vdW and 0.27 (30%) in RPBE. These are too few for a pass.", "A lower arrangement may exist. A fragment that is no step's reactant has seldom had such a start.", "Of 161 random states and tops on covered faces, a search twice as long from another seed found one lower by over 0.1 eV for 29 (18%), by 1.12 eV at most, and only a higher one for 25. It found one for 1 of the 2 that had none.", "In 14 random cases with no spin in the narrower cells, VASP's r²SCAN+rVV10 gave the saddles' heights over their two ends within 0.008 eV of this program's on average (1.0% of their mean size), and 0.04 eV at worst."], "search": "The learned potential PET-MAD relaxed 70 starts, and then 32 changes to the lowest. Some were set aside, as it broke up (4 starts). Another learned potential relaxed the lowest again. DFT relaxed 4 of the proposed structures.", "reaction": "Al(solid) + CH4(g) → AlH(CH3)*", "its_energy_eV": {"covered": {"rev-vdW-DF2": -0.46, "r²SCAN+rVV10": -0.63, "optB88-vdW": -0.58, "RPBE": 0.23, "range": "0.86 eV, 181% of their mean size (0.17 eV without RPBE)", "signs": "differ, but only by RPBE's"}, "clean": {"rev-vdW-DF2": -0.49, "r²SCAN+rVV10": -0.67, "optB88-vdW": -0.54, "RPBE": -0.11}}, "rise_from_the_clean_face_eV": {"rev-vdW-DF2": 0.03, "r²SCAN+rVV10": 0.04, "optB88-vdW": -0.04, "RPBE": 0.34, "range": "0.38 eV, 338% of their mean size (0.08 eV without RPBE)", "signs": "differ"}, "in_rev-vdW-DF2": {"bonded": "Al to 2 Al and 2 Ni; H to 1 Ni; Al to a spectator's N", "bonded_on_the_clean_face": "Al to 2 Al and 2 Ni; H to 1 Ni", "bonds_to_the_slab_Å": {"Al1–Ni(s)": [2.39, 2.6], "Al1–Al(s)": [2.78, 3.17], "H6–Ni(s)": [1.55]}, "own_bonds_Å": {"Al1–C2": 1.98, "C2–H3": 1.1, "C2–H4": 1.1, "C2–H5": 1.1, "Al1–H6": 1.87}, "bader_charge_e": 0.82, "bader_charges_e": {"Al1": 2.01, "C2": -0.7, "H3": -0.01, "H4": -0.02, "H5": -0.01, "H6": -0.45}, "work_function_eV": {"the_layer_alone": 3.62, "with_it": 3.63}, "wavenumbers_cm-1": "85 148 174 178 226 314 327 609 632 663 830 1176 1396 1400 1634 2912 2981 2999", "to_the_nearest_spectators_Å": ["Al1–N(l) 1.97", "H4–H(l) 3.29"], "structure_Å": "Al1 0.00 0.00 1.80; C2 -0.62 1.14 3.29; H3 -1.28 1.92 2.89; H4 -1.20 0.55 4.02; H5 0.19 1.64 3.84; H6 -1.60 -0.76 1.20; Al(s) -1.20 2.15 -0.21; Al(s) 1.28 -1.26 -0.33; Ni(s) 1.10 1.19 -0.23; Ni(s) -1.18 -0.40 -0.25; N(l) 1.04 -1.52 2.52; H(l) -4.27 -0.63 3.86"}, "notes": ["Some of the clean face's values are from a cell of another width."], "run_times": ["a search for a fragment's layers with the learned potential PET-MAD (268 atoms): 5,467 s on 16 vCPUs (AMD EPYC).", "anneals by molecular dynamics, and relaxations with a learned potential, and not DFT (164 atoms): 91 s on one shared H100.", "relaxations with a learned potential, and not DFT, 2 runs (164 to 170 atoms): 1 to 2 s each on one shared H100.", "rev-vdW-DF2 relaxation of a slab in our DFT code, 8 runs (164 to 170 atoms): 187 to 652 s each on 16 vCPUs (AMD EPYC).", "rev-vdW-DF2 single point on a slab in our DFT code, with a search for lower electronic states, 4 runs (164 to 170 atoms): 64 to 855 s each on 16 vCPUs (AMD EPYC, Intel Xeon).", "a search for a fragment's poses with the learned potential PET-MAD (118 atoms): 450 s on 16 vCPUs (Intel Xeon).", "a search for a fragment's poses among spectators with the learned potential PET-MAD (170 atoms): 807 s on 16 vCPUs (AMD EPYC).", "r²SCAN+rVV10 single point on a slab in our DFT code, with a search for lower electronic states, 2 runs (164 to 170 atoms): 257 to 367 s each on 16 vCPUs (AMD EPYC, Intel Xeon).", "optB88-vdW single point on a slab in our DFT code, with a search for lower electronic states, 2 runs (164 to 170 atoms): 161 to 320 s each on 16 vCPUs (Intel Xeon).", "RPBE single point on a slab in our DFT code, with a search for lower electronic states, 2 runs (164 to 170 atoms): 100 s each on 16 vCPUs (AMD EPYC, Intel Xeon).", "rev-vdW-DF2 force constants of an adsorbate by finite differences in our DFT code (170 atoms): 1,022 s on 16 vCPUs (AMD EPYC)."]}